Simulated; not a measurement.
{"material": "amorphous Si₅₇N₂₈H₁₅ at 2.643 g/cm³", "family": "covalent amorphous films", "design": {"base": "Si", "second": "H", "second_percent": 15, "third": "N", "third_percent": 28, "fourth": null, "fourth_percent": 0, "packing": 104}, "nominal_atomic_percent": {"H": 15.0, "N": 28.0, "Si": 57.0}, "method": "One cell of this glass, which learned potentials quenched from the melt and DFT then relaxed. One cell's values scatter about the glass's. Springs hindered gas molecules from forming while it was hot, and where there is Si they also hinder any O from bonding to C or H. The density is an input. So fast a quench leaves far more dangling bonds than a real film has, and the composition may really crystallise or unmix. VASP then calculated the cells in r²SCAN+rVV10 at one k-point, without spin. A cell counts as relaxed if no force is over 0.15 eV/Å. A learned potential proposes how the ions follow a strain or a field, and directions in which it slides are pinned. That can leave one cell's modulus a fifth too high. The moduli are Voigt's averages, an upper bound. Neighbours are counted within 0.4 Å of the sum of their covalent radii but not across four-membered rings, and their means are over the atoms other than hydrogen. The mean bond length averages each kind of bond's median, and leaves out bonds to hydrogen. The formation energy is from the elements' crystals and molecules, whose runs had their own cutoff and k-meshes, with no correction. The electrons' responses are plain r²SCAN's. The spectrum is of independent electrons on a finer mesh, with the empty bands raised by HSE06's shift. The index is at 633 nm, from ε∞ in a finite field, with that spectrum's dispersion. A defect's absorption can pull a cell's index below √ε∞.", "check_against_measurements": {"summary": "Against measurements on deposited films, at their measured densities, this method's mean error, and its root-mean-square error in a change, were: Young's modulus 15% high and 31% (9 cases, and 4 with no value); index 31% high and 76% (10 cases, and 7 with no value); dielectric constant κ 4% low and 23% (13 cases, and 1 with no value). Over amorphous materials of all sorts, they were 1% high and 2% for 50 bond lengths, and 1% high and 13% for 53 coordination numbers. The index did no better than predicting no change. No formation energy or thermal conductivity was compared.", "properties": {"Young's modulus": {"bar": "missed, with an error in a change of 31%, against a bar of 22% and 143% for predicting no change", "least_change_taken_as_resolved": "37%"}, "dielectric constant κ": {"bar": "missed, with an error in a change of 23%, against a bar of 15% and 40% for predicting no change", "least_change_taken_as_resolved": "27%"}, "mean bond length": {"bar": "missed, with an error in a change of 2.7% among films, against a bar of 2% and 22% for predicting no change", "least_change_taken_as_resolved": "4%"}, "mean coordination number": {"bar": "missed, with an error in a change of 13% (15% among films), against a bar of 10% and 69% for predicting no change", "least_change_taken_as_resolved": "17%"}}, "failed": {"refractive index": "an error in a change of 76%, against a bar of 3.5% and 18% for predicting no change"}}, "atoms_in_the_cell": {"H": 17, "N": 31, "Si": 64}, "density_g_per_cm3": 2.643, "youngs_modulus_gpa": 157.039, "mean_coordination": 3.674, "mean_bond_length_angstrom": 2.004, "formation_energy_ev_per_atom": -0.375, "pressure_gpa": 3.317, "bulk_modulus_gpa": 111.149, "shear_modulus_gpa": 62.094, "failures": [], "structure_from_the_learned_potential": {"cubic_cell_side_angstrom": 11.221, "positions_angstrom": {"H": [[9.691, 8.153, 0.416], [8.544, 5.847, 1.005], [3.047, 0.855, 4.442], [6.085, 10.034, 10.88], [2.961, 8.308, 2.965], [6.946, 1.23, 0.697], [2.169, 2.909, 4.479], [10.351, 6.165, 2.342], [3.694, 2.558, 3.003], [10.26, 9.833, 10.259], [4.962, 0.342, 6.976], [4.512, 6.701, 4.859], [0.089, 10.613, 5.8], [4.016, 2.656, 5.511], [2.866, 0.199, 9.947], [7.641, 3.344, 1.067], [4.784, 8.367, 1.966]], "N": [[8.131, 3.0, 5.214], [9.448, 1.856, 0.708], [5.009, 1.28, 9.512], [5.084, 2.676, 0.781], [7.789, 4.604, 7.485], [6.481, 8.221, 5.245], [6.782, 3.393, 9.823], [7.84, 0.656, 9.686], [9.73, 2.646, 7.746], [6.111, 5.264, 0.576], [11.035, 1.06, 9.794], [7.147, 10.234, 7.304], [7.635, 6.235, 9.773], [8.186, 1.093, 3.028], [6.966, 1.847, 7.436], [8.03, 7.434, 7.307], [9.617, 5.325, 5.482], [9.709, 10.958, 7.785], [7.211, 5.537, 4.013], [6.378, 0.638, 4.91], [5.861, 8.197, 8.935], [8.999, 9.399, 5.485], [9.361, 3.818, 2.893], [5.256, 5.434, 8.572], [6.516, 10.094, 2.671], [8.319, 9.094, 9.598], [4.484, 5.38, 2.752], [6.193, 3.066, 3.328], [2.872, 3.02, 10.256], [7.169, 8.002, 0.724], [8.567, 10.483, 0.887]], "Si": [[1.872, 7.335, 2.611], [8.216, 0.771, 0.147], [3.985, 4.598, 7.754], [9.452, 2.1, 2.428], [6.619, 1.798, 9.138], [2.272, 3.206, 8.611], [4.246, 4.123, 5.582], [9.153, 8.75, 3.864], [3.226, 9.282, 5.59], [6.259, 8.449, 2.164], [2.824, 7.524, 9.164], [0.198, 8.191, 3.905], [8.501, 8.975, 0.1], [2.138, 5.481, 5.545], [4.923, 7.739, 5.841], [8.888, 5.892, 7.044], [0.014, 4.509, 5.71], [8.592, 4.466, 4.349], [8.255, 10.561, 8.64], [4.823, 7.104, 8.1], [3.193, 0.259, 1.193], [4.054, 1.856, 10.862], [1.843, 5.689, 8.109], [5.006, 2.117, 2.45], [0.909, 10.249, 3.16], [5.466, 11.22, 3.476], [7.629, 8.842, 6.332], [0.248, 10.641, 10.207], [11.093, 3.836, 7.934], [2.797, 5.354, 3.295], [1.502, 7.725, 5.799], [10.941, 2.188, 11.091], [10.473, 4.521, 10.68], [7.381, 6.346, 0.263], [6.371, 0.426, 6.6], [10.275, 9.869, 6.55], [7.209, 7.309, 3.911], [1.472, 1.48, 7.121], [2.71, 10.725, 7.286], [0.042, 8.026, 7.567], [10.578, 1.187, 8.125], [1.588, 7.856, 0.425], [3.846, 7.693, 0.06], [1.166, 5.85, 10.503], [6.447, 3.606, 0.301], [0.9, 2.436, 5.059], [1.48, 4.004, 2.036], [5.098, 9.253, 10.095], [4.498, 5.633, 1.002], [4.056, 11.078, 9.091], [3.208, 10.754, 3.755], [0.109, 1.155, 3.335], [1.491, 9.373, 8.707], [2.722, 4.414, 0.114], [7.506, 7.734, 8.924], [1.411, 1.765, 1.527], [10.573, 5.974, 8.715], [8.194, 2.984, 6.959], [6.868, 4.885, 8.923], [1.329, 10.139, 0.88], [8.181, 10.596, 2.586], [5.7, 4.662, 3.79], [7.22, 1.95, 4.191], [10.456, 4.768, 1.855]]}}, "structure_relaxed_by_dft": {"cubic_cell_side_angstrom": 11.221, "positions_angstrom": {"H": [[9.705, 8.132, 0.433], [8.568, 5.842, 0.995], [3.008, 0.858, 4.506], [6.103, 10.044, 10.886], [2.915, 8.311, 3.02], [6.932, 1.236, 0.7], [2.162, 2.934, 4.453], [10.323, 6.146, 2.248], [3.694, 2.552, 3.012], [10.29, 9.757, 10.268], [4.966, 0.355, 6.982], [4.492, 6.686, 4.868], [0.068, 10.672, 5.749], [3.997, 2.687, 5.576], [2.873, 0.196, 9.919], [7.672, 3.322, 1.086], [4.775, 8.347, 2.01]], "N": [[8.141, 2.99, 5.231], [9.467, 1.792, 0.746], [5.012, 1.29, 9.506], [5.08, 2.695, 0.794], [7.811, 4.609, 7.512], [6.505, 8.194, 5.236], [6.779, 3.394, 9.837], [7.842, 0.65, 9.698], [9.739, 2.642, 7.79], [6.132, 5.256, 0.597], [11.039, 1.022, 9.795], [7.149, 10.231, 7.314], [7.633, 6.226, 9.782], [8.186, 1.07, 3.054], [6.977, 1.853, 7.448], [8.058, 7.439, 7.31], [9.642, 5.293, 5.5], [9.705, 10.95, 7.776], [7.198, 5.515, 4.047], [6.38, 0.633, 4.922], [5.896, 8.19, 8.927], [8.989, 9.412, 5.484], [9.354, 3.795, 2.897], [5.224, 5.437, 8.556], [6.506, 10.083, 2.699], [8.33, 9.091, 9.618], [4.454, 5.345, 2.726], [6.176, 3.058, 3.356], [2.884, 3.049, 10.212], [7.165, 7.998, 0.743], [8.547, 10.467, 0.909]], "Si": [[1.845, 7.355, 2.556], [8.209, 0.757, 0.164], [3.867, 4.636, 7.807], [9.47, 2.06, 2.461], [6.624, 1.803, 9.147], [2.239, 3.102, 8.558], [4.136, 4.175, 5.601], [9.154, 8.75, 3.871], [3.258, 9.299, 5.522], [6.248, 8.44, 2.186], [2.901, 7.647, 9.164], [0.172, 8.172, 3.848], [8.51, 8.964, 0.121], [2.07, 5.484, 5.412], [4.932, 7.748, 5.811], [8.901, 5.895, 7.045], [0.009, 4.46, 5.81], [8.599, 4.448, 4.359], [8.256, 10.553, 8.651], [4.848, 7.129, 8.069], [3.237, 0.276, 1.173], [4.048, 1.876, 10.862], [1.823, 5.856, 8.274], [4.999, 2.107, 2.458], [0.889, 10.242, 3.137], [5.45, 11.209, 3.503], [7.625, 8.841, 6.339], [0.249, 10.613, 10.218], [11.047, 3.885, 8.069], [2.736, 5.356, 3.183], [1.545, 7.752, 5.693], [10.966, 2.102, 11.135], [10.539, 4.357, 10.635], [7.392, 6.344, 0.276], [6.374, 0.434, 6.608], [10.28, 9.895, 6.517], [7.233, 7.281, 3.911], [1.483, 1.373, 7.101], [2.774, 10.69, 7.26], [0.165, 8.106, 7.468], [10.592, 1.165, 8.124], [1.635, 7.895, 0.384], [3.893, 7.698, 0.055], [0.984, 5.921, 10.556], [6.466, 3.592, 0.327], [0.918, 2.43, 5.087], [1.431, 4.002, 1.9], [5.134, 9.256, 10.087], [4.508, 5.62, 0.973], [4.078, 11.076, 9.079], [3.186, 10.8, 3.739], [0.119, 1.141, 3.384], [1.519, 9.441, 8.71], [2.713, 4.48, 11.216], [7.535, 7.728, 8.931], [1.429, 1.736, 1.55], [10.62, 6.205, 8.66], [8.211, 2.985, 6.979], [6.845, 4.882, 8.931], [1.359, 10.161, 0.879], [8.171, 10.577, 2.612], [5.66, 4.651, 3.814], [7.217, 1.945, 4.205], [10.369, 4.734, 1.78]]}}, "run_times": ["melt and quenches on learned NEPs in LAMMPS, and an anneal on PET-MAD-S 1.6, 6 runs (111 to 112 atoms): 3,337 to 4,588 s each on 4 vCPUs (AMD EPYC, Intel Xeon).", "r²SCAN+rVV10 relaxation in VASP, 6 runs (111 to 112 atoms): 277 to 722 s each on 16 vCPUs (AMD EPYC).", "r²SCAN response to a field in VASP, with no result: 66 s on 16 vCPUs (AMD EPYC).", "r²SCAN+rVV10 elastic constants in VASP, 6 runs (111 to 112 atoms): 583 to 1,576 s each on 16 vCPUs (AMD EPYC, Intel Xeon).", "HSE06 levels in VASP, 4 runs (111 to 112 atoms): 97 to 166 s each on 16 vCPUs (AMD EPYC, Intel Xeon).", "r²SCAN optical spectrum in VASP, 4 runs (111 to 112 atoms): 312 to 821 s each on 16 vCPUs (AMD EPYC, Intel Xeon).", "r²SCAN response to a field in VASP, 3 runs (111 to 112 atoms): 855 to 1,987 s each on 16 vCPUs (AMD EPYC, Intel Xeon).", "r²SCAN+rVV10 force constants in VASP, 3 runs (111 to 112 atoms): 536 to 571 s each on 16 vCPUs (AMD EPYC, Intel Xeon)."]}